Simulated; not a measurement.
{"formula": "SrAu2InGa", "space_group": "I-4m2", "property": "relaxed structure and formation energy", "method": {"name": "r²SCAN", "program": "our DFT code", "known_error": "On alloys and other crystals with few anions or none in our tests, it missed measured formation enthalpies by 0.05 eV per atom and volumes by 1.5% on average. Its competing phases and elements may have used any of our builds. Put on one zero, their energies agreed within 0.13 meV per atom in nine of ten, but about one magnetic run in fifty ended in another state."}, "notes": ["A learned potential took the relaxation's first steps, and DFT finished it. No distortion of lower symmetry was looked for, except any that an order of spins or orbitals brings, so the crystal may be unstable against one.", "The values with spin–orbit coupling rest on a further run, with no atom moved. All the others leave it out. In our tests on six compounds, our DFT code and VASP differed by 0.01 eV per atom on average in the coupling's effect on the formation energy.", "The hull is built from a list of measured and predicted phases of these elements, in the same method. Most of those were relaxed by a learned potential and then loosely by DFT, which in a few left the potential's cell as it was.", "In our tests the cohesive energies of 22 transition metals missed by 0.4 eV per atom on average, and a compound carries its elements' errors in proportion.", "The states at the Fermi level are averaged over about 0.1 eV.", "The formation energy is relative to fcc Sr (ferromagnetic in r²SCAN, unlike the real metal; the moments lower that metal by about 8 meV per Sr atom), fcc Au, tetragonal In and α-Ga.", "Our list of phases has no other structure of this formula, so none was compared."], "values": {"formation_energy_eV_per_atom": -0.595, "energy_above_hull_meV_per_atom": 46, "cohesive_energy_eV_per_atom": 3.37, "band_gap_eV": 0.0, "states_at_fermi_level_per_eV_per_atom": 0.48, "unenhanced_sommerfeld_coefficient_mJ_per_K2_per_mol_of_atoms": 1.12, "density_g_per_cm3": 9.48, "volume_Å3_per_atom": 23.32, "magnetic_order": "none", "formation_energy_with_spin_orbit_eV_per_atom": -0.612, "band_gap_with_spin_orbit_eV": 0.0, "states_at_fermi_level_with_spin_orbit_per_eV_per_atom": 0.48, "dimensions_of_bonding": 3, "is_polar": false, "nearest_neighbours_Å": {"Au–Ga": 2.73, "Au–In": 2.73, "Sr–Au": 3.42}, "neighbours": {"Sr": "8 Au at 3.42 Å, 4 In at 3.71 Å and 4 Ga at 3.71 Å", "Au": "2 In at 2.73 Å, 2 Ga at 2.73 Å, 1 Au at 2.76 Å and 4 Sr at 3.42 Å", "In": "4 Au at 2.73 Å, 4 Ga at 3.13 Å and 4 Sr at 3.71 Å [distorted cuboctahedron]", "Ga": "4 Au at 2.73 Å, 4 In at 3.13 Å and 4 Sr at 3.71 Å [distorted cuboctahedron]"}, "lowest_mixture_of_other_formulas": [{"formula": "SrAu2Ga2", "space_group": "P4/nmm", "share_of_atoms": 0.5, "formation_energy_eV_per_atom": -0.64, "structure_is_from": "the Materials Project"}, {"formula": "SrAu2In2", "space_group": "Pnma", "share_of_atoms": 0.5, "formation_energy_eV_per_atom": -0.641, "structure_is_from": "the Materials Project"}], "energy_above_that_mixture_meV_per_atom": 46}, "structure": {"cell": {"a": 4.427, "c": 11.899}, "sites": [["Sr", "2a", 0, 0, 0], ["Au", "4e", 0, 0, 0.3839], ["In", "2c", 0, 0.5, 0.25], ["Ga", "2d", 0, 0.5, 0.75]], "relaxed_in": "r²SCAN", "before_relaxation": {"source": "a calculated one from the Alexandria database", "space_group": "I-4m2", "cell": {"a": 4.459, "c": 12.182}, "sites": [["Sr", "2a", 0, 0, 0], ["Au", "4e", 0, 0, 0.3861], ["In", "2c", 0, 0.5, 0.25], ["Ga", "2d", 0, 0.5, 0.75]]}}, "notes_on_the_results": {"notes": ["No lower state came from starting with parallel spins."]}, "run_times": {"relaxation_and_ground_state": ["The learned potential PET-MAD, first guess at the structure, which DFT may not use (5 atoms): 12 s on 4 vCPUs (AMD EPYC).", "Our DFT code, r²SCAN single point, 5 runs (5 atoms): from 6 s (256 k-points, light settings) to 15 s (864 k-points) on 4 vCPUs, summing to 48 s.", "Our DFT code, r²SCAN relaxation (5 atoms, 400 k-points, 7 steps): 17 s on 4 vCPUs (AMD EPYC).", "Our DFT code, r²SCAN single point with band energies (5 atoms, 400 k-points, bands at 172 k-points): 20 s on 4 vCPUs (AMD EPYC).", "Our DFT code, r²SCAN single point with density of states (5 atoms, 147 k-points, 1,176-point k-mesh for the density of states): 11 s on 4 vCPUs (AMD EPYC).", "Our DFT code, r²SCAN+SOC single point with density of states (5 atoms, 147 k-points, 1,176-point k-mesh for the density of states): 11 s on 16 vCPUs (AMD EPYC).", "Together these used 10 vCPU-minutes."]}}